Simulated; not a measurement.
{"formula": "CsK2Ho(PO4)2", "space_group": "P-3m1", "property": "point defect", "of": {"defect": "Cs vacancy"}, "method": {"name": "DD-RSH-CAM supercell at one k-point, with the atoms held where r²SCAN left them after a search in PBEsol, and corrected for its size", "program": "VASP 6.6.1, with our DFT code for the band gap and the permittivities, and pydefect 0.10.1 for the correction"}, "notes": ["Charges from +1 to −1 were calculated, in a supercell of 56 atoms whose images lie 9.8 Å apart. There, at one mean-value k-point, away from Γ, VASP relaxed six defect structures with PBEsol, and then, with r²SCAN, the best at each charge that the defect held. A relaxation stops, often at its first step in the second functional, once it is predicted to gain under 4 meV more in the first or 8 meV in the second, and that gain is counted. One that runs out of steps may have up to 50 meV left. The size correction (after Kumagai and Oba) uses a static permittivity of 8.0 to 8.7 by axis.", "In our tests on nine oxides of Zn, Cd or main-group metals, DD-RSH-CAM's gap was always wider than the measured one, by 0.7 eV on average. So this gap may be too wide, and levels may lie nearer one edge or both than is given.", "The remaining notes are on the crystal's structure and ground state.", "Ho is calculated as trivalent, with its 4f electrons held in the core, so their moment and levels are left out. Its PAW file is pslibrary's, regenerated with an added f projector that was set by agreement with VASP.", "The gap in r²SCAN is usually too narrow, but the 4f levels that are left out, above all Pr's and Tb's, can really lie inside a wide gap, and make the real one narrower still."], "caution": "Some of these results are doubtful; see the notes after them.", "structure": {"cell": {"a": 5.651, "c": 7.955}, "sites": [["Cs", "1a", 0, 0, 0], ["K", "2d", "1/3", "2/3", 0.254], ["Ho", "1b", 0, 0, 0.5], ["P", "2d", "1/3", "2/3", 0.7313], ["O", "2d", "1/3", "2/3", 0.9214], ["O", "6i", 0.1849, 0.8151, 0.6624]], "relaxed_in": "r²SCAN", "starting_structure": "a measured one from the Crystallography Open Database"}, "values": {"host_band_gap_eV": 9.28, "stable_charges": [0, -1], "further_charges_may_be_stable": true, "transition_levels": [{"charges": "0/-1", "above_valence_band_eV": 2.38, "below_conduction_band_eV": 6.9}]}, "ground_state": {"method": "r²SCAN", "program": "our DFT code", "energy_above_hull_meV_per_atom": 0, "magnetic_order_without_4f_moments": "none"}, "notes_on_the_results": {"notes": ["VASP then ran DD-RSH-CAM on three of the defect's structures and on the perfect cell, with the atoms held. Those are the states that were stable in r²SCAN or might become so, and the hybrid hasn't tested any other charge. The valence-band top is the perfect cell's highest level, moved by r²SCAN's step from its k-point to the true top, and the gap of 9.3 eV is DD-RSH-CAM's by our DFT code. The 4f electrons of Ho are held in the core, so any band edge, level or trapping that they would bring is left out. DD-RSH-CAM's share of exact exchange falls from 100% at short range to 37% at long range, which is the inverse of the crystal's electronic permittivity, and is half way between at 0.3 Å.", "As the Fermi level rises through the gap, the defect's charge goes from 0 to −1. (0/−1) lies 2.38 eV above the valence-band top and 6.90 eV below the conduction-band bottom. No positive state was found to be stable in the gap (but no starting structure put a second hole into the first one's distortion).", "Counting from the valence-band top, the study from r²SCAN's energies, in HSE06's gap of 6.8 eV, has (0/−1) at 1.57 eV. That puts (0/−1) 5.23 eV below HSE06's conduction-band bottom. That study's energy at a charge of 0 isn't plain r²SCAN's, whose self-interaction tends to spread a carrier. The trapped hole's energy is taken from its orbital, as calculated in the same structure without that carrier.", "At a charge of −1, its 12 nearest O (at first 3.24 to 3.32 Å away) move about 0.05 Å outwards, its 6 nearest K (at first 3.84 Å away) move about 0.15 Å inwards, and its 6 nearest P (at first 3.90 Å away) move about 0.05 Å outwards. At a charge of 0, with one unpaired electron and 79% of the atoms' spin on one O, its 12 nearest O (at first 3.24 to 3.32 Å away) move by up to 0.2 Å outwards and 0.1 Å inwards, its 6 nearest K (at first 3.84 Å away) move by up to 0.2 Å inwards, and its 6 nearest P (at first 3.90 Å away) move about 0.05 Å outwards.", "At a charge of 0, DD-RSH-CAM leaves a force of 2.2 eV/Å, net of any in the perfect cell, on an atom, so that state might gain up to some tenths of an eV by relaxing. With self-interaction taken out, the study in r²SCAN traps a hole 1.57 eV from the valence-band top, at a charge of 0. Methods can differ by half an eV or more on such a carrier, even on one structure.", "The study in r²SCAN has these doubts, which the hybrid hasn't tested. With the Fermi level at the valence-band top, K on Cs's site and a distant vacancy of K together cost 1.3 eV less, so there this vacancy may turn into such a pair."], "on_the_method": {"known_error": "This sort of defect wasn't checked systematically, but donors' levels deeper than 0.1 eV were 0.4 eV from measured ones on average, and anion vacancies' 0.2 eV."}}, "run_times": {"this_property": ["Our DFT code, r²SCAN DFPT permittivity and Born charges with their ground state (14 atoms, 48 k-points): 30 s on 16 vCPUs (AMD EPYC).", "Our DFT code, RPA@r²SCAN dielectric matrix at one q-point with its ground state (14 atoms, 4 k-points, 918 empty bands, 150 eV screening cutoff): 7 s on 16 vCPUs (AMD EPYC).", "Our DFT code, DD-RSH-CAM single point (14 atoms, 36 k-points): 15 s on 16 vCPUs (AMD EPYC).", "Our DFT code, DD-RSH-CAM's screened stand-in single point with band energies (14 atoms, 36 k-points, bands at 1 k-point): 41 s on 16 vCPUs (Intel Xeon).", "Our DFT code, r²SCAN single point (14 atoms, 48 k-points): 7 s on 4 vCPUs (AMD EPYC).", "Our DFT code, HSE06 single point with band energies (14 atoms, 36 k-points, bands at 1 k-point): 33 s on 16 vCPUs (AMD EPYC).", "Our DFT code, r²SCAN single point with band energies (14 atoms, 100 k-points, bands at 4 k-points): 12 s on 4 vCPUs (AMD EPYC).", "Our DFT code, r²SCAN DFPT Γ-point phonons, permittivity and Born charges with their ground state (14 atoms, 48 k-points): 2.5 min on 16 vCPUs (AMD EPYC).", "pydefect, finite-size charge corrections, 13 runs: 2 to 3 s each on 4 vCPUs, summing to 34 s.", "Its runs, timed or not, include those on the perfect crystal, and the semilocal search for the defect's structures."]}}